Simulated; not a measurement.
{"formula": "C3H8N2O6Zn", "space_group": "P2_12_12_1", "property": "effective masses", "method": {"name": "r²SCAN+rVV10 without spin–orbit coupling or phonons, as the bare bands' conductivity masses, averaged over each edge's carriers at 300 K", "program": "The DFT code and BoltzTraP2 26.3.1"}, "notes": ["A carrier's mass is the harmonic mean over directions.", "The distance to the next band is the least at one k-point, among the states within 0.1 eV of the edge.", "Values are capped at 50 mₑ. A heavier mass is only rough, and the interpolation's noise can make it far too light.", "Coordinates of k are in the reciprocal axes of the conventional cell.", "The remaining notes are on the crystal's structure and ground state.", "The gap in r²SCAN+rVV10 is typically 20 to 30% too narrow, by our tests."], "caution": "Some of these results are doubtful; see the notes after them.", "values": {"electron_mass_mₑ": 6.0, "electron_masses_by_direction_mₑ": {"along a": 2.3, "along b": 19, "along c": "over 50"}, "electron_density_of_states_mass_mₑ": 12, "effective_density_of_conduction_states_at_300_K_per_cm3": 1e+21, "conduction_bottom_at": "zone-boundary point k = (0.5, 0, 0)", "distance_to_the_next_conduction_band_eV": 0.0, "hole_mass_mₑ": 4.8, "hole_masses_by_direction_mₑ": {"along a": 4.0, "along b": 4.0, "along c": 7.7}, "hole_density_of_states_mass_mₑ": 7.8, "effective_density_of_valence_states_at_300_K_per_cm3": 5.5e+20, "valence_top_at": "near k = (0, 0.21, 0)", "distance_to_the_next_valence_band_eV": 0.0}, "structure": {"cell": {"a": 7.208, "b": 7.928, "c": 13.786}, "sites": [["N", "4a", 0.1865, 0.213, 0.0396], ["N", "4a", 0.2323, 0.6845, 0.4639], ["H", "4a", 0.0031, 0.3273, 0.4908], ["H", "4a", 0.0086, 0.9885, 0.7179], ["H", "4a", 0.0238, 0.9233, 0.3062], ["H", "4a", 0.0877, 0.6894, 0.4612], ["H", "4a", 0.2324, 0.2651, 0.1028], ["H", "4a", 0.212, 0.2795, 0.8976], ["H", "4a", 0.2447, 0.0956, 0.0365], ["H", "4a", 0.225, 0.4377, 0.9796], ["Zn", "4a", 0.2394, 0.2828, 0.6642], ["C", "4a", 0.0001, 0.9807, 0.2341], ["C", "4a", 0.0097, 0.0581, 0.7869], ["C", "4a", 0.0102, 0.6916, 0.9942], ["O", "4a", 0.0733, 0.4959, 0.6415], ["O", "4a", 0.0824, 0.1282, 0.5736], ["O", "4a", 0.0854, 0.9217, 0.1627], ["O", "4a", 0.0945, 0.1973, 0.7889], ["O", "4a", 0.1109, 0.6022, 0.2719], ["O", "4a", 0.1194, 0.6071, 0.0468]], "relaxed_in": "r²SCAN+rVV10", "starting_structure": "a measured one from the Crystallography Open Database"}, "ground_state": {"method": "r²SCAN+rVV10", "program": "dft", "energy_above_hull_meV_per_atom": 173, "magnetic_order": "none"}, "notes_on_the_results": {"notes": ["Electrons, whose edge lies at the zone-boundary point k = (0.5, 0, 0): 2.27 mₑ along a, 18.8 along b and 190 along c, with a harmonic mean of 6.00. Their density-of-states mass, with all bands and valleys, is 11.9 mₑ. Two bands meet at the edge, to within 5 meV."], "on_the_method": {"known_error": "We have no test on bands as narrow as its electrons' and holes', whose masses depend strongly on the functional, and whose real carriers often hop as small polarons."}}, "run_times": {"this_property": ["r²SCAN+rVV10 single point with band energies, 6 runs (80 atoms, 18 k-points): from 16 s (bands at 2 k-points) to 3.0 min (bands at 320 k-points) on 16 vCPUs, summing to 11 min.", "BoltzTraP2, band interpolation and Boltzmann transport (80 atoms, 16 bands, 356 irreducible k-points): 5 s on 4 vCPUs (AMD EPYC).", "Together these used 2.8 vCPU-hours."]}}